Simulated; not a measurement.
{"material": "amorphous As₅Te₅₈S₃₇", "nominal_atomic_percent": {"As": 5.0, "S": 37.0, "Te": 58.0}, "how_its_cells_were_made": "A learned potential (a NEP) cooled 6 melts of about 100 atoms (starting temperature 1200 K) at 0.7 K/ps, under 0.3 GPa, and another, PET-MAD, annealed them. VASP, in r²SCAN+rVV10 without spin, then relaxed each glass's atoms and volume at 0 K. The melts were cooled under a load, which was chosen to bring six trial glasses near their measured densities. So fast a quench leaves more disorder than a real glass has, and the composition may really crystallise or unmix.", "cell": "Number 2 of 5. One cell's values scatter about the glass's.", "atoms_in_the_cell": {"As": 6, "S": 37, "Te": 58}, "structure": {"method": "A learned potential's quench, last relaxed in r²SCAN+rVV10 by our DFT code.", "cubic_cell_side_angstrom": 14.753, "positions_angstrom": {"As": [[11.1, 2.41, 2.4], [13.62, 6.84, 6.73], [1.8, 6.58, 5.74], [10.72, 2.23, 5.51], [0.35, 13.31, 12.56], [2.7, 9.4, 12.64]], "S": [[0.1, 1.42, 5.08], [2.23, 1.84, 7.86], [6.24, 5.35, 8.75], [13.95, 3.25, 4.47], [0.82, 11.73, 14.23], [11.2, 9.13, 11.33], [12.88, 11.75, 1.97], [12.99, 12.78, 12.89], [0.39, 0.51, 13.95], [4.35, 8.58, 1.81], [2.83, 10.82, 10.82], [0.52, 5.36, 7.23], [1.32, 1.24, 3.5], [2.79, 11.18, 14.1], [0.27, 6.73, 12.41], [6.0, 4.85, 5.13], [12.84, 7.37, 8.79], [11.25, 7.62, 12.72], [5.93, 9.92, 13.66], [2.67, 4.84, 1.94], [10.29, 13.49, 6.58], [4.16, 1.0, 11.56], [4.27, 4.2, 0.88], [11.68, 8.51, 14.53], [3.16, 6.45, 10.82], [11.58, 0.82, 4.03], [10.72, 8.55, 4.97], [0.54, 8.41, 6.24], [9.58, 3.37, 3.86], [13.13, 3.22, 12.21], [7.87, 1.99, 11.3], [3.68, 14.01, 1.53], [9.95, 0.96, 1.07], [9.54, 11.3, 1.34], [12.64, 3.57, 5.95], [1.11, 6.31, 10.61], [3.65, 7.14, 6.96]], "Te": [[5.33, 13.06, 3.44], [3.45, 2.35, 4.03], [11.12, 2.34, 13.22], [4.68, 4.84, 7.09], [3.75, 5.38, 13.15], [5.08, 7.03, 3.78], [13.28, 8.92, 2.91], [5.09, 13.58, 11.71], [8.53, 10.08, 5.29], [12.57, 12.66, 5.86], [0.73, 3.6, 0.85], [7.51, 7.67, 11.01], [14.45, 0.87, 10.29], [12.97, 6.12, 3.18], [8.07, 1.51, 7.35], [12.98, 0.7, 0.19], [10.22, 4.69, 0.24], [6.17, 10.09, 1.28], [6.69, 12.33, 6.0], [6.64, 1.93, 2.24], [9.21, 6.78, 2.38], [8.91, 10.05, 11.51], [11.64, 12.55, 10.69], [4.89, 0.87, 0.32], [10.88, 3.48, 8.85], [5.37, 1.53, 7.81], [12.66, 4.9, 10.46], [12.65, 10.33, 7.36], [5.76, 9.78, 8.93], [9.21, 4.02, 11.16], [8.56, 14.71, 9.73], [8.26, 14.5, 2.42], [10.85, 11.8, 3.47], [7.36, 8.19, 7.23], [10.17, 7.67, 8.49], [1.88, 3.34, 12.96], [6.68, 7.36, 13.64], [2.62, 10.17, 3.63], [0.07, 9.17, 12.82], [13.68, 5.69, 0.55], [7.69, 4.43, 13.83], [4.33, 11.17, 7.02], [1.99, 9.57, 8.9], [0.85, 11.98, 4.87], [14.54, 13.3, 2.7], [6.83, 13.66, 13.91], [14.51, 11.27, 9.2], [1.31, 14.35, 8.46], [9.39, 13.43, 12.48], [9.53, 12.15, 8.43], [5.33, 2.96, 10.35], [10.09, 6.51, 6.03], [4.2, 0.06, 5.34], [9.28, 9.04, 0.53], [6.63, 5.73, 1.92], [2.54, 3.44, 9.65], [11.76, 0.54, 9.69], [0.96, 8.98, 1.71]]}}, "density": {"method": "The volume that VASP's r²SCAN+rVV10 gave after the learned potential's quench.", "known_error": "It was about 4% under the measured density in 32 chalcogenide glasses and films.", "g_per_cm3": 4.67}, "thermal_conductivity": {"method": "Calculated by the harmonic theory of Allen and Feldman, in r²SCAN+rVV10 without spin, by our plane-wave PAW DFT code. That relaxed the cell's atoms again at its volume, to 0.003 eV/Å, and found its force constants by perturbation theory, at 300 eV and Γ. They were interpolated to 4×4×4 wavevectors, with the long-ranged forces of the Born charges. A mode's diffusivity sums its couplings to the others by the heat flux, and we gave that sum's delta function a Gaussian's standard deviation of 0.34 meV, which is four spacings of the lower half of the modes. The modes have Bose–Einstein statistics, and the structure is frozen at every temperature. Anharmonicity, the long free paths of sound waves, any electrons' heat and a film's interfaces are left out.", "known_error": "It usually reads low, and it failed its check on changes. For about 35 chalcogenide glasses and films at room temperature, it gave a median of about 0.75 of the measured value, and 0.6 to 1.15 for eight in ten. Most bulk selenides read about 0.7, as did Ge₂Sb₂Te₅, the best-measured film, while one laboratory's films and two Te-rich glasses mostly read high. It followed the changes among bulk Ge–Ga–Se glasses, but among like tellurides it did worse than assuming none. Other temperatures are unchecked, and many such glasses soften or crystallise below 600 K.", "at_300_k_w_per_m_k": 0.148, "along_x_y_and_z_at_300_k_w_per_m_k": [0.168, 0.132, 0.144], "by_temperature_w_per_m_k": {"100 K": 0.137, "150 K": 0.143, "200 K": 0.146, "250 K": 0.147, "300 K": 0.148, "400 K": 0.149, "500 K": 0.149, "600 K": 0.149}}, "dielectric_response": {"method": "Perturbation theory in r²SCAN+rVV10 by our DFT code, on one shifted k-point, with the ions' part from the harmonic modes at Γ. One soft mode can dominate that part in a cell.", "known_error": "These weren't checked against measurements, and defect levels in a quenched cell's gap can inflate them. In 99 chalcogenide cells the electronic constant was a median 6% above that of a method in VASP, and the static one 9%. In this cell, the program warned that the k-points may be too few for this response.", "electronic_dielectric_constant": 14.2, "static_dielectric_constant": 31.6, "mean_born_charges_e": {"As": 2.18, "S": -1.52, "Te": 0.74}}, "notes_on_the_results": {"remarks": ["One melt gave no relaxation. The relaxation stalled."]}, "run_times": ["r²SCAN+rVV10 relaxation, perturbation theory with a field and Allen–Feldman sums in our DFT code (101 atoms): 1,126 s on 16 vCPUs (AMD EPYC)."]}